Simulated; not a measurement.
{"formula": "Y2TiNi4Ge3", "space_group": "P-4m2", "property": "electric field gradients and quadrupole couplings", "method": {"name": "r²SCAN", "program": "our DFT code", "known_error": "In our tests on 74 crystals, none a known magnet or with a U, 83 quadrupole couplings lay typically 10% from the measured ones, but small ones can be far off, and in four salts with nearly degenerate d orbitals Fe's Mössbauer splittings were mostly 1.6 to 3 times too large."}, "notes": ["The gradients are for atoms at rest. Vzz is the tensor's principal value of largest size. A coupling is the size of eQVzz/h, for the isotope's tabulated quadrupole moment Q (Stone, IAEA, INDC(NDS)-0833, 2021). A site's number counts its element's sites in the structure's order.", "The gradients are those of the magnetic state, whose order, uneven filling of the orbitals or slight distortion can give a site a gradient or an asymmetry that the structure's symmetry forbids. Where it makes a site's atoms differ, the largest is given. An NQR line leaves out the hyperfine field of that order, which would split it.", "The remaining notes are on the crystal's structure and ground state.", "r²SCAN can give a metal moments that are too large, or that the real one lacks, and can choose the wrong order."], "caution": "Some of these results are doubtful; see the notes after them.", "values": {"sites": {"Y": {"Vzz_1e21_V_per_m2": -3.94, "asymmetry": 0.49}, "Ti": {"Vzz_1e21_V_per_m2": 0.98, "asymmetry": 0.0, "Vzz_axis": "along c", "isotope": "49Ti", "quadrupole_coupling_size_MHz": 5.83, "highest_NQR_line_MHz": 1.25}, "Ni1": {"Vzz_1e21_V_per_m2": -4.54, "asymmetry": 0.0, "isotope": "61Ni", "quadrupole_coupling_size_MHz": 17.8, "highest_NQR_line_MHz": 8.9}, "Ni2": {"Vzz_1e21_V_per_m2": -3.79, "asymmetry": 0.0, "isotope": "61Ni", "quadrupole_coupling_size_MHz": 14.8, "highest_NQR_line_MHz": 7.41}, "Ni3": {"Vzz_1e21_V_per_m2": 6.37, "asymmetry": 0.62, "isotope": "61Ni", "quadrupole_coupling_size_MHz": 25.0, "highest_NQR_line_MHz": 13.3}, "Ge1": {"Vzz_1e21_V_per_m2": 5.55, "asymmetry": 0.0, "isotope": "73Ge", "quadrupole_coupling_size_MHz": 26.3, "highest_NQR_line_MHz": 4.39}, "Ge2": {"Vzz_1e21_V_per_m2": -1.24, "asymmetry": 0.06, "isotope": "73Ge", "quadrupole_coupling_size_MHz": 5.88, "highest_NQR_line_MHz": 0.98}}}, "structure": {"cell": {"a": 3.942, "c": 10.285}, "sites": [["Y", "2g", 0, 0.5, 0.2611], ["Ti", "1a", 0, 0, 0], ["Ni", "1c", 0.5, 0.5, 0.5], ["Ni", "1d", 0, 0, 0.5], ["Ni", "2g", 0, 0.5, 0.8609], ["Ge", "1b", 0.5, 0.5, 0], ["Ge", "2g", 0, 0.5, 0.6326]], "relaxed_in": "r²SCAN", "starting_structure": "a calculated one from the Alexandria database"}, "ground_state": {"method": "r²SCAN", "program": "our DFT code", "energy_above_hull_meV_per_atom": 55, "magnetic_order": "ferromagnetic", "kind_of_order_is_decided_in_this_method": false}, "notes_on_the_results": {"notes": ["The gradient at Ni1, Ni2 and Ni3 is less sure than the known error says. In our repeats of gradients over 0.3 × 10²¹ V/m² that passed our other checks, our DFT code's and VASP's sizes differed by over a quarter at 17 of 48 sites of Ni and 12 of 44 of Ir, against 4% of all others.", "At Y, Ni1, Ni2, Ni3, Ge1 and Ge2, a coarser mesh of k-points may change the gradient by up to a quarter, or by 0.04 × 10²¹ V/m² where it is small.", "The remaining notes are on the crystal's structure and ground state.", "The magnetic order is undecided, since the lowest states are too close to rank with confidence."]}, "run_times": {"this_property": ["Our DFT code, r²SCAN single point with electric field gradients, 2 runs (10 atoms, spin-polarised): 1.8 min (1,152 k-points) and 2.8 min (2,420 k-points) on 16 vCPUs (Intel Xeon)."]}}